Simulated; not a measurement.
{"formula": "La2Ni6AlSi", "space_group": "C2/m", "property": "plasma frequency and Fermi velocity", "method": {"name": "r²SCAN", "program": "The DFT code and BoltzTraP2 26.3.1", "known_error": "In our tests on 28 metals, its plasma frequencies missed the measured ones by 13% in the median and were mostly too high, most of all in the magnets Fe and FeSn, at 1.7 and 2.6 times the measured."}, "notes": ["BoltzTraP2 interpolated the bands from 2461 irreducible k-points. The sums over the Fermi surface are at 300 K, without spin–orbit coupling. The plasma frequency is Drude's, unscreened. All electrons are taken to have one mean free path λ, which isn't calculated. Correlations that make electrons heavier are left out."], "structure": {"cell": {"a": 11.235, "b": 5.008, "c": 7.85, "beta": 131.15}, "sites": [["La", "4i", 0.245, 0, 0.7966], ["Ni", "4i", 0.2502, 0, 0.4031], ["Ni", "8j", 0.0274, 0.251, 0.2837], ["Al", "2a", 0, 0, 0], ["Si", "2d", 0, 0.5, 0.5]], "relaxed_in": "r²SCAN", "starting_structure": "a calculated one from the Alexandria database"}, "values": {"plasma_frequency_eV": 2.66, "rms_fermi_velocity_1e5_m_per_s": 2.62, "resistivity_times_mean_free_path_1e-16_ohm_m2": 20.2, "lowest_plasma_frequency_eV": 2.41, "highest_plasma_frequency_eV": 2.99, "resistivity_times_mean_free_path_along_best_axis_1e-16_ohm_m2": 17.1, "resistivity_times_mean_free_path_along_worst_axis_1e-16_ohm_m2": 22.6}, "ground_state": {"method": "r²SCAN", "program": "dft", "energy_above_hull_meV_per_atom": 85, "magnetic_order": "none"}, "notes_on_the_results": {"notes": ["The plasma frequency is 2.99 eV at 14° from c, 2.54 at 14° from the normal to the bc plane and 2.41 along b, with a root mean square of 2.66. On their own k-mesh, these sums have 0.65 states per eV and atom at the Fermi level.", "The resistivity times λ is 17.1 × 10⁻¹⁶ Ω m² at 13° from c, 21.7 at 13° from the normal to the bc plane and 22.6 along b, with a harmonic mean of 20.2."]}, "run_times": {"this_property": ["r²SCAN single point with band energies, 9 runs (10 atoms, 288 k-points): from 12 s (bands at 140 k-points) to 39 s (bands at 820 k-points) on 16 vCPUs, summing to 2.9 min.", "BoltzTraP2, band interpolation and Boltzmann transport, 4 runs (10 atoms): from 3 s (6 bands, 140 irreducible k-points) to 27 s (6 bands, 2,461 irreducible k-points) on 4 vCPUs (Intel Xeon), summing to 39 s.", "Together these used 49 vCPU-minutes."]}}